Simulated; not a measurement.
{"formula": "V2MoCr", "space_group": "R-3m", "property": "relaxed structure and formation energy", "method": {"name": "r²SCAN", "program": "dft", "known_error": "On magnetic metals in our tests, it missed measured formation enthalpies by 0.08 eV per atom and volumes by 2% on average. Its competing phases and elements may have used any of our builds. Put on one zero, their energies agreed within 0.13 meV per atom in nine of ten, but about one magnetic run in fifty ended in another state."}, "notes": ["A learned potential took the relaxation's first steps, and DFT finished it. No distortion of lower symmetry was looked for, except any that an order of spins or orbitals brings, so the crystal may be unstable against one.", "The hull is built from a list of measured and predicted phases of these elements, in the same method. Most of those were relaxed by a learned potential and then loosely by DFT, which in a few left the potential's cell as it was.", "In our tests the cohesive energies of 22 transition metals missed by 0.4 eV per atom on average, and a compound carries its elements' errors in proportion.", "The states at the Fermi level are averaged over about 0.1 eV.", "The formation energy is relative to bcc V, bcc Mo and antiferromagnetic bcc Cr.", "r²SCAN puts the magnetic metals Cr, Fe and Co too low in energy beside many of their compounds, so one that has been made can seem unstable, most of all where that element is among its competing phases. In our tests, the formation energies of CoSb, Co₂P, Zr₂Co, HfCo₂, FeGe, FeSi and Cr₃Si lay about 0.1 to 0.2 eV per atom above measured ones, but those of Pt's alloys with Cr or Fe (CrPt₃, FePt, FePt₃ and Fe₃Pt) lay about as far below.", "r²SCAN can give a metal moments that are too large, or that the real one lacks, and can choose the wrong order."], "values": {"formation_energy_eV_per_atom": -0.017, "energy_above_hull_meV_per_atom": 61, "cohesive_energy_eV_per_atom": 4.63, "band_gap_eV": 0.0, "states_at_fermi_level_per_eV_per_atom": 0.77, "unenhanced_sommerfeld_coefficient_mJ_per_K2_per_mol_of_atoms": 1.82, "density_g_per_cm3": 7.65, "volume_Å3_per_atom": 13.56, "magnetic_order": "antiferromagnetic", "kind_of_order_is_decided_in_this_method": true, "net_moment_μB_per_formula_unit": 0.0, "dimensions_of_bonding": 3, "is_polar": false, "nearest_neighbours_Å": {"V–Cr": 2.57, "V–Mo": 2.57}, "neighbours": {"V": "4 Cr (3 at 2.57 and 1 at 2.69 Å), 4 Mo (3 at 2.57 and 1 at 2.69 Å) and 6 V (3 at 3.00 and 3 at 3.01 Å)", "Mo": "8 V (6 at 2.57 and 2 at 2.69 Å) and 6 Cr at 3.01 Å", "Cr": "8 V (6 at 2.57 and 2 at 2.69 Å) and 6 Mo at 3.01 Å"}, "lowest_mixture_of_other_formulas": [{"formula": "V3Mo2", "space_group": "R-3m", "share_of_atoms": 0.6, "formation_energy_eV_per_atom": -0.121, "structure_is_by_analogy": true}, {"formula": "Cr", "share_of_atoms": 0.25}, {"formula": "V14Mo", "space_group": "P-1", "share_of_atoms": 0.15, "formation_energy_eV_per_atom": -0.04, "structure_is_from": "our own calculations"}], "energy_above_that_mixture_meV_per_atom": 61}, "structure": {"cell": {"a": 4.18, "c": 10.752}, "sites": [["V", "6c", 0, 0, 0.2499], ["Mo", "3a", 0, 0, 0], ["Cr", "3b", 0, 0, 0.5]], "relaxed_in": "r²SCAN", "before_relaxation": {"source": "a calculated one from the Alexandria database", "space_group": "Fm-3m", "cell": {"a": 6.003}, "sites": [["V", "8c", 0.25, 0.25, 0.25], ["Mo", "4a", 0, 0, 0], ["Cr", "4b", 0.5, 0.5, 0.5]]}}, "notes_on_the_results": {"notes": ["The crystal's relaxation began in space group Fm-3m with 4 atoms in the primitive cell, and didn't keep that symmetry.", "Another structure of this formula, one built by analogy with a form of V₂WMo, in space group Fm-3m, is level with the crystal, and has nearly the same volume."]}, "run_times": {"relaxation_and_ground_state": ["The learned potential PET-OMat, first guess at the structure, which DFT may not use (4 atoms): 9 s on 4 vCPUs (AMD EPYC).", "r²SCAN single point, 2 runs (4 atoms, spin-polarised): 8 s (6×6×6 k-mesh) and 8 s (8×8×8 k-mesh, light settings) on 4 vCPUs (AMD EPYC).", "r²SCAN relaxation, 2 runs (4 atoms, 9×9×9 k-mesh, spin-polarised): 9 s (7 steps) and 16 s (9 steps) on 4 vCPUs (AMD EPYC).", "r²SCAN relaxation, 6 runs (spin-polarised): from 8 s (4 atoms, 16×16×16 k-mesh, 5 steps) to 35 s (8 atoms, 2,048 k-points, 5 steps) on 16 vCPUs (AMD EPYC), summing to 1.7 min.", "r²SCAN single point, 15 runs: from 5 s (4 atoms, 9×9×9 k-mesh, light settings) to 35 s (8 atoms, 864 k-points, spin-polarised) on 4 vCPUs (AMD EPYC), summing to 2.9 min.", "r²SCAN single point (8 atoms, 2,048 k-points, spin-polarised): 20 s on 16 vCPUs (AMD EPYC).", "r²SCAN single point with band energies (8 atoms, 864 k-points, bands at 213 k-points, spin-polarised): 18 s on 16 vCPUs (AMD EPYC).", "Together these used 52 vCPU-minutes."]}}